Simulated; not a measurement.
{"formula": "CoPO3F·3H2O", "space_group": "P-1", "property": "a calculation that gave no result", "of": {"calculation": "the dielectric response"}, "method": {"name": "the dielectric response, for the crystal as relaxed in r²SCAN+U+rVV10 (U = 2.3 eV on Co)", "program": "dft"}, "notes": ["Perturbation theory here doesn't take r²SCAN+U+rVV10 with spin. So this calculation moves atoms for the vibrations and the Born charges, and takes the electronic permittivity from HSE06, or failing that from PBEsol. It also repeats the whole in PBEsol, for comparison.", "The remaining notes are on the crystal's structure and ground state.", "In our tests on oxides, the gap in r²SCAN with a U missed measured ones by 0.5 eV on average, and was about as often too wide as too narrow.", "r²SCAN+U+rVV10 can choose the wrong magnetic order, or give one to a crystal that really has none."], "structure": {"cell": {"a": 4.742, "b": 5.565, "c": 10.159, "alpha": 96.27, "beta": 99.59, "gamma": 92.11}, "sites": [["Co", "1a", 0, 0, 0], ["Co", "1f", 0.5, 0, 0.5], ["H", "2i", 0.0082, 0.7567, 0.3978], ["H", "2i", 0.0299, 0.1952, 0.3833], ["H", "2i", 0.1425, 0.5378, 0.9018], ["H", "2i", 0.2335, 0.5535, 0.4208], ["H", "2i", 0.2548, 0.1773, 0.2864], ["H", "2i", 0.3623, 0.746, 0.8882], ["P", "2i", 0.4332, 0.173, 0.8068], ["O", "2i", 0.1606, 0.7109, 0.8909], ["O", "2i", 0.1922, 0.7195, 0.4517], ["O", "2i", 0.2212, 0.2335, 0.8992], ["O", "2i", 0.2313, 0.2292, 0.3802], ["O", "2i", 0.2959, 0.121, 0.6592], ["O", "2i", 0.3631, 0.02, 0.1511], ["F", "2i", 0.3756, 0.5859, 0.1836]], "relaxed_in": "r²SCAN+U+rVV10 (U = 2.3 eV on Co)", "starting_structure": "a calculated one from the Materials Project"}, "ground_state": {"method": "r²SCAN+U+rVV10", "program": "dft", "energy_above_hull_meV_per_atom": 3, "magnetic_order": "ferrimagnetic"}, "notes_on_the_results": {"notes": ["It was stopped before it finished.", "The remaining notes are on the crystal's structure and ground state.", "Its opposed Co moments are equal, as in an antiferromagnet, and it counts as ferrimagnetic only because no symmetry relates their sites."]}, "run_times": {"this_calculation": ["r²SCAN+U+rVV10 finite-difference Γ-point phonons with their ground state, unfinished (30 atoms, 40 k-points, spin-polarised): 5.0 h on 16 vCPUs (AMD EPYC)."]}}